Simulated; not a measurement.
{"formula": "YNi2Al3", "space_group": "P6/mmm", "property": "shifts of the vibrations at Γ with pressure", "method": {"name": "harmonic modes at Γ, from force constants by perturbation theory in r²SCAN, in cells with 2% less and more volume, with the shape and atoms relaxed", "program": "The DFT code, with our own scripts for the modes and their slopes", "known_error": "In our only test on a metal, Sb, the slope was nearly twice the measured one, while in 14 insulators without moments, half of 62 measured slopes, all under 10 cm⁻¹ per GPa, were met within 0.4."}, "notes": ["A Grüneisen parameter is −d ln ν/d ln V, and a slope is that times the frequency over the bulk modulus, both at zero pressure and 0 K.", "In our tests, two codes' Grüneisen parameters differed by up to 0.15 for lines above 170 cm⁻¹, and mostly by up to 0.4 for those from 90 to 150, and none under 90 was compared. For a line near 90 cm⁻¹ that pressure softens fast, they were −5.9 and −4.4.", "In our tests on 20 non-magnetic metals in r²SCAN, 1.5 times the k-points along each axis changed the highest line's Grüneisen parameter by 3% or less in 18, and by 10 and 14% in the other two.", "The k-points can move a metal's low modes far: in our tests a denser mesh raised one by half in one metal, and made a large imaginary one real in another."], "caution": "Some of these results are doubtful; see the notes after them.", "structure": {"cell": {"a": 8.975, "c": 4.047}, "sites": [["Y", "1a", 0, 0, 0], ["Y", "2d", "1/3", "2/3", 0.5], ["Ni", "6l", 0.1809, 0.3618, 0], ["Al", "3f", 0.5, 0, 0], ["Al", "6k", 0.2971, 0, 0.5]], "relaxed_in": "r²SCAN", "starting_structure": "a calculated one from the Materials Project"}, "values": {"highest_mode_slope_cm-1_per_GPa": 5.3, "highest_mode_gruneisen_parameter": 1.78, "least_gruneisen_parameter_of_modes_from_50_cm-1": 0.6, "modes": [{"frequency_cm-1": 103, "symmetry": "A2u", "allowed_in": "infrared", "gruneisen_parameter": 1.5, "slope_cm-1_per_GPa": 1.3, "kinetic_energy_and_motion": "Y 97%"}, {"frequency_cm-1": 108, "symmetry": "E1u", "allowed_in": "infrared", "gruneisen_parameter": 1.3, "slope_cm-1_per_GPa": 1.1, "kinetic_energy_and_motion": "Y 45%, Ni 43%"}, {"frequency_cm-1": 112, "symmetry": "B1g", "allowed_in": "neither Raman nor infrared", "gruneisen_parameter": 1.9, "slope_cm-1_per_GPa": 1.8, "kinetic_energy_and_motion": "Y 100%"}, {"frequency_cm-1": 127, "symmetry": "E2g", "allowed_in": "Raman", "gruneisen_parameter": 1.2, "slope_cm-1_per_GPa": 1.2, "kinetic_energy_and_motion": "Y 65%, Ni 18%, Al 17%"}, {"frequency_cm-1": 131, "symmetry": "A2u", "allowed_in": "infrared", "gruneisen_parameter": 1.5, "slope_cm-1_per_GPa": 1.6, "kinetic_energy_and_motion": "Y 70%, Ni 24%"}, {"frequency_cm-1": 141, "symmetry": "E1g", "allowed_in": "Raman", "gruneisen_parameter": 1.6, "slope_cm-1_per_GPa": 1.8, "kinetic_energy_and_motion": "Ni 83%, Al 17%"}, {"frequency_cm-1": 144, "symmetry": "B1u", "allowed_in": "neither Raman nor infrared", "gruneisen_parameter": 1.5, "slope_cm-1_per_GPa": 1.8, "kinetic_energy_and_motion": "Ni 64%, Al 36%"}, {"frequency_cm-1": 155, "symmetry": "E2u", "allowed_in": "neither Raman nor infrared", "gruneisen_parameter": 1.8, "slope_cm-1_per_GPa": 2.3, "kinetic_energy_and_motion": "Ni 80%, Al 20%"}, {"frequency_cm-1": 160, "symmetry": "E2g", "allowed_in": "Raman", "gruneisen_parameter": 1.7, "slope_cm-1_per_GPa": 2.2, "kinetic_energy_and_motion": "Ni 81%, Y 19%"}, {"frequency_cm-1": 161, "symmetry": "A2g", "allowed_in": "neither Raman nor infrared", "gruneisen_parameter": 1.9, "slope_cm-1_per_GPa": 2.5, "kinetic_energy_and_motion": "Ni 78%, Al 22%"}, {"frequency_cm-1": 165, "symmetry": "B2u", "allowed_in": "neither Raman nor infrared", "gruneisen_parameter": 0.6, "slope_cm-1_per_GPa": 0.8, "kinetic_energy_and_motion": "Ni 88%"}, {"frequency_cm-1": 171, "symmetry": "A1g", "allowed_in": "Raman", "gruneisen_parameter": 1.37, "slope_cm-1_per_GPa": 1.9, "kinetic_energy_and_motion": "Ni 99%"}, {"frequency_cm-1": 176, "symmetry": "E1u", "allowed_in": "infrared", "gruneisen_parameter": 1.76, "slope_cm-1_per_GPa": 2.5, "kinetic_energy_and_motion": "Y 62%, Ni 34%"}, {"frequency_cm-1": 181, "symmetry": "B1g", "allowed_in": "neither Raman nor infrared", "gruneisen_parameter": 2.05, "slope_cm-1_per_GPa": 3.0, "kinetic_energy_and_motion": "Ni 100%"}, {"frequency_cm-1": 190, "symmetry": "E1u", "allowed_in": "infrared", "gruneisen_parameter": 1.65, "slope_cm-1_per_GPa": 2.6, "kinetic_energy_and_motion": "Y 53%, Ni 44%"}, {"frequency_cm-1": 203, "symmetry": "E2g", "allowed_in": "Raman", "gruneisen_parameter": 2.02, "slope_cm-1_per_GPa": 3.3, "kinetic_energy_and_motion": "Ni 87%"}, {"frequency_cm-1": 220, "symmetry": "B1u", "allowed_in": "neither Raman nor infrared", "gruneisen_parameter": 1.34, "slope_cm-1_per_GPa": 2.4, "kinetic_energy_and_motion": "Al 77%, Ni 23%"}, {"frequency_cm-1": 227, "symmetry": "E1u", "allowed_in": "infrared", "gruneisen_parameter": 1.48, "slope_cm-1_per_GPa": 2.7, "kinetic_energy_and_motion": "Al 90%"}, {"frequency_cm-1": 235, "symmetry": "E2g", "allowed_in": "Raman", "gruneisen_parameter": 1.28, "slope_cm-1_per_GPa": 2.5, "kinetic_energy_and_motion": "Al 77%"}, {"frequency_cm-1": 239, "symmetry": "B2u", "allowed_in": "neither Raman nor infrared", "gruneisen_parameter": 1.92, "slope_cm-1_per_GPa": 3.7, "kinetic_energy_and_motion": "Al 88%"}, {"frequency_cm-1": 240, "symmetry": "E2u", "allowed_in": "neither Raman nor infrared", "gruneisen_parameter": 1.41, "slope_cm-1_per_GPa": 2.8, "kinetic_energy_and_motion": "Al 83%, Ni 17%"}, {"frequency_cm-1": 255, "symmetry": "A2g", "allowed_in": "neither Raman nor infrared", "gruneisen_parameter": 1.68, "slope_cm-1_per_GPa": 3.5, "kinetic_energy_and_motion": "Al 78%, Ni 22%"}, {"frequency_cm-1": 259, "symmetry": "A2u", "allowed_in": "infrared", "gruneisen_parameter": 1.42, "slope_cm-1_per_GPa": 3.0, "kinetic_energy_and_motion": "Al 76%, Ni 22%"}, {"frequency_cm-1": 265, "symmetry": "A1g", "allowed_in": "Raman", "gruneisen_parameter": 1.38, "slope_cm-1_per_GPa": 3.0, "kinetic_energy_and_motion": "Al 99%"}, {"frequency_cm-1": 270, "symmetry": "E1u", "allowed_in": "infrared", "gruneisen_parameter": 1.87, "slope_cm-1_per_GPa": 4.1, "kinetic_energy_and_motion": "Al 73%, Ni 23%"}, {"frequency_cm-1": 303, "symmetry": "E1u", "allowed_in": "infrared", "gruneisen_parameter": 1.6, "slope_cm-1_per_GPa": 3.9, "kinetic_energy_and_motion": "Al 94%"}, {"frequency_cm-1": 327, "symmetry": "B2g", "allowed_in": "neither Raman nor infrared", "gruneisen_parameter": 1.63, "slope_cm-1_per_GPa": 4.3, "kinetic_energy_and_motion": "Al 100%"}, {"frequency_cm-1": 343, "symmetry": "E1g", "allowed_in": "Raman", "gruneisen_parameter": 1.8, "slope_cm-1_per_GPa": 5.0, "kinetic_energy_and_motion": "Al 83%, Ni 17%"}, {"frequency_cm-1": 360, "symmetry": "E1u", "allowed_in": "infrared", "gruneisen_parameter": 1.89, "slope_cm-1_per_GPa": 5.6, "kinetic_energy_and_motion": "Al 96%"}, {"frequency_cm-1": 361, "symmetry": "E2u", "allowed_in": "neither Raman nor infrared", "gruneisen_parameter": 1.67, "slope_cm-1_per_GPa": 4.9, "kinetic_energy_and_motion": "Al 97%"}, {"frequency_cm-1": 362, "symmetry": "E2g", "allowed_in": "Raman", "gruneisen_parameter": 1.47, "slope_cm-1_per_GPa": 4.3, "kinetic_energy_and_motion": "Al 98%"}, {"frequency_cm-1": 363, "symmetry": "B1u", "allowed_in": "neither Raman nor infrared", "gruneisen_parameter": 2.02, "slope_cm-1_per_GPa": 6.0, "kinetic_energy_and_motion": "Al 87%"}, {"frequency_cm-1": 368, "symmetry": "B2u", "allowed_in": "neither Raman nor infrared", "gruneisen_parameter": 1.51, "slope_cm-1_per_GPa": 4.5, "kinetic_energy_and_motion": "Al 100%"}, {"frequency_cm-1": 369, "symmetry": "A2u", "allowed_in": "infrared", "gruneisen_parameter": 1.78, "slope_cm-1_per_GPa": 5.3, "kinetic_energy_and_motion": "Al 88%"}], "bulk_modulus_GPa": 123, "percent_change_of_axes_for_1_percent_of_volume": {"a": 0.36, "c": 0.29}}, "ground_state": {"method": "r²SCAN", "program": "dft", "energy_above_hull_meV_per_atom": 0, "magnetic_order": "none"}, "notes_on_the_results": {"notes": ["If it's really a metal, free electrons largely hide the infrared lines.", "A separate calculation of its harmonic spectrum, by frozen waves, found no imaginary mode at its own wavevectors."]}, "run_times": {"this_property": ["r²SCAN relaxation in a fixed cell, 5 runs (18 atoms, 432 k-points): from 12 s (1 step) to 23 s (2 steps) on 16 vCPUs (AMD EPYC), summing to 93 s.", "r²SCAN DFPT Γ-point phonons with their ground state, 3 runs (18 atoms, 432 k-points): 42 to 51 min each on 16 vCPUs (AMD EPYC), summing to 2.3 h.", "Together these used 37 vCPU-hours."]}}